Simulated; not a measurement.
{"formula": "Cs2KTlF6", "space_group": "Fm-3m", "property": "relaxed structure and formation energy", "method": {"name": "r²SCAN", "program": "our DFT code", "known_error": "On oxides and halides in our tests, it missed measured formation enthalpies by 0.07 eV per atom and volumes by 1% on average. Its competing phases and elements may have used any of our builds. Put on one zero, their energies agreed within 0.13 meV per atom in nine of ten, but about one magnetic run in fifty ended in another state."}, "notes": ["A learned potential took the relaxation's first steps, and DFT finished it. No distortion of lower symmetry was looked for, except any that an order of spins or orbitals brings, so the crystal may be unstable against one.", "The values with spin–orbit coupling rest on a further run, with no atom moved. All the others leave it out. In our tests on six compounds, our DFT code and VASP differed by 0.01 eV per atom on average in the coupling's effect on the formation energy.", "The hull is built from a list of measured and predicted phases of these elements, in the same method. Most of those were relaxed by a learned potential and then loosely by DFT, which in a few left the potential's cell as it was.", "Without spin–orbit coupling, which lowers free atoms of Tl, Pb, Bi and Po, the cohesive energy is too high.", "The formation energy is relative to bcc Cs, bcc K, hcp Tl and F₂ molecules.", "Our list of phases has no other structure of this formula, so none was compared.", "The relaxed crystal is itself among the listed phases, one from the Materials Project.", "The gap of a halide in r²SCAN is typically 25 to 35% too narrow, by our tests."], "structure": {"cell": {"a": 9.394}, "sites": [["Cs", "8c", 0.25, 0.25, 0.25], ["K", "4a", 0, 0, 0], ["Tl", "4b", 0.5, 0.5, 0.5], ["F", "24e", 0.2693, 0, 0]], "relaxed_in": "r²SCAN", "before_relaxation": {"source": "a calculated one from the Materials Project", "space_group": "Fm-3m", "cell": {"a": 9.567}, "sites": [["Cs", "8c", 0.25, 0.25, 0.25], ["K", "4a", 0, 0, 0], ["Tl", "4b", 0.5, 0.5, 0.5], ["F", "24e", 0.2697, 0, 0]]}}, "values": {"formation_energy_eV_per_atom": -2.687, "energy_above_hull_meV_per_atom": 0, "cohesive_energy_eV_per_atom": 3.64, "band_gap_eV": 4.59, "gap_is_direct": false, "least_direct_gap_eV": 4.79, "density_g_per_cm3": 4.99, "volume_Å3_per_atom": 20.72, "magnetic_order": "none", "formation_energy_with_spin_orbit_eV_per_atom": -2.675, "band_gap_with_spin_orbit_eV": 4.56, "least_direct_gap_with_spin_orbit_eV": 4.77, "dimensions_of_bonding": 3, "is_polar": false, "nearest_neighbours_Å": {"Tl–F": 2.17, "K–F": 2.53, "Cs–F": 3.33}, "neighbours": {"Cs": "12 F at 3.33 Å [CsF₁₂ cuboctahedron]", "K": "6 F at 2.53 Å [KF₆ octahedron]", "Tl": "6 F at 2.17 Å [TlF₆ octahedron]", "F": "1 Tl at 2.17 Å, 1 K at 2.53 Å and 4 Cs at 3.33 Å"}, "lowest_mixture_of_other_formulas": [{"formula": "Cs3TlF6", "space_group": "P2_1/c", "share_of_atoms": 0.667, "formation_energy_eV_per_atom": -2.65, "structure_is_from": "OQMD"}, {"formula": "K2TlF5", "space_group": "Pnma", "share_of_atoms": 0.267, "formation_energy_eV_per_atom": -2.596, "structure_is_from": "Alexandria"}, {"formula": "KF", "space_group": "Fm-3m", "share_of_atoms": 0.067, "formation_energy_eV_per_atom": -2.929, "structure_is_from": "the Materials Project"}], "energy_above_that_mixture_meV_per_atom": -33}, "notes_on_the_results": {"notes": ["No moments survive from a start with parallel spins.", "The band gap is indirect, from L to Γ. The least direct gap lies at Γ."]}, "run_times": {"relaxation_and_ground_state": ["The learned potential PET-MAD, first guess at the structure, which DFT may not use (10 atoms): 10 s on 4 vCPUs (Intel Xeon).", "Our DFT code, r²SCAN single point, 3 runs (10 atoms): from 6 s (3×3×3 k-mesh) to 17 s (4×4×4 k-mesh, spin-polarised) on 4 vCPUs, summing to 34 s.", "Our DFT code, r²SCAN relaxation (10 atoms, 4×4×4 k-mesh, 3 steps): 12 s on 4 vCPUs (AMD EPYC 7R43).", "Our DFT code, r²SCAN single point with band energies, 3 runs (10 atoms, 4×4×4 k-mesh): from 4 s (bands at 7 k-points) to 12 s (bands at 12 k-points) on 4 vCPUs, summing to 23 s.", "Our DFT code, r²SCAN+SOC single point with band energies (10 atoms, 3×3×3 k-mesh, bands at 9 k-points): 12 s on 4 vCPUs (Intel Xeon).", "Together these used 6.1 vCPU-minutes."]}}